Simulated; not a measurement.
{"material": "amorphous Hf₀.₉B₀.₁O₁.₄₂N₀.₃₅ on Si", "family": "amorphous insulators on silicon, germanium and other cubic channels", "design": {"channel": "Si", "host": "Hf", "guest": "B", "share": 0.1, "nitrogen": 0.2}, "what": "one periodic stack of partly crystallised Hf₀.₉B₀.₁O₁.₄₂N₀.₃₅ and Si(001), with two interfaces", "formula": "Hf38B4N18O71Si88", "method": "A stack is periodic, with two abrupt interfaces on Si(001), and has no native oxide, interlayer, hydrogen or fixed charge. The insulator has just enough extra anions to take the electrons of the faces' cut bonds. The insulator was melted and quenched between the faces by the learned potential PET-MAD, with every mass set to 25 u, under restraints that keep the channel whole, its back bonds free of anions, the anions apart and the film unpolarised. Then r²SCAN relaxed it for up to about eight steps at one k-point, with the channel's inner planes held, and lined up the two sides by the potentials at their atoms. The insulator's edges are medians over 6 cells of the glass alone, which PET-MAD quenched and r²SCAN relaxed. They are from PBE0 with 1/ε∞ of exact exchange, in one snapshot of PET-MAD's zero-point and 300 K vibrations. The channel's edges are HSE06's at r²SCAN's lattice, with the valence edge raised as spin–orbit coupling raises r²SCAN's. The code is our DFT code, but for the channel's lattice and spin–orbit shift and the glass's ε∞, which are VASP's.", "check_against_measurements": {"summary": "This method failed its check, against internal photoemission from one group on 12 channels and photoemission from seven groups on silicon. Between channels, a change in the insulator's conduction edge over the channel's valence edge was 0.68 eV off (root mean square), where 0.5 was allowed and predicting no change gives 0.70. A change of insulator was 0.69 eV off for electrons, against 0.64, and 0.87 for holes, against 0.92. Without silica, both were about twice as far off as predicting no change. Against internal photoemission, the conduction edges of insulators other than silica lay 0.5 eV too low on silicon, on average, and 0.5 eV too high on germanium. Barriers for holes were 0.7 eV too high on average, and Al₂O₃'s and HfO₂'s on silicon 0.9 to 2.3 eV too high. Nine of the alloy channels weren't compared, SiGe among them. The channel's gap, which the barrier for electrons subtracts, is unchecked, as are the density, the permittivity and the bonds.", "properties": {}}, "caveats": ["The potential feels no long-range field, and it sets where the ions near the interface end up, and so the interface's dipole. Melting eight pairs again in r²SCAN moved their mean barriers by up to 0.7 eV, and the standard errors leave that out.", "A stack has a gap if r²SCAN gives it over 0.3 eV at its one k-point. The others are averaged in, and the mean is unsound if they are the majority.", "By our own rule, a cell is partly crystallised if its cations' strongest Bragg peak is over half a perfect crystal's. Glassy ones have 0.15 to 0.4 of it, and some lie between.", "The hybrid's gaps of these glasses can miss those of real films by about 2 eV either way. Silica's is 9.9 eV against a measured 8.9 (Afanas'ev and Stesmans, 2000)."], "against_photoemission": "This very pair wasn't compared. In the check's HfO₂ on Si, the insulator's conduction edge over the channel's valence edge is 0.65 eV below the median of 3 series of measurements (whose values span 0.1 eV), and the barrier for holes is 1.12 eV above the median of 6 series of measurements (whose values span 0.6 eV). In the check's Hf₀.₉Si₀.₁O₂ on Si, the insulator's conduction edge over the channel's valence edge is 0.25 eV below one group's measured value, and the barrier for holes is 0.63 eV above one group's measured value. Nitrogen moves the valence edge, and this design may miss by another amount.", "this_stack": {"electron_barrier_ev": 0.904, "hole_barrier_ev": 2.776, "r2scan_gap_at_one_k_point_ev": 1.015}, "mean_of_all_stacks": {"electron_barrier_ev": 1.328, "hole_barrier_ev": 2.351, "percent_with_a_gap": 90.0}, "partly_crystallised": true, "strongest_bragg_peak_of_the_cations": 0.576, "mean_atom_of_the_channel_faces": {"bonds_to_insulator_anions": 2.0, "bonds_to_insulator_cations": 0.0, "bonds_along_the_face": 0.0, "share_with_under_four_bonds": 0.0}, "largest_force_left_ev_angstrom": 0.161, "quench_ps": 13.8, "structure_from_learned_potential": {"lattice_angstrom": [[10.88, 0.0, 0.0], [0.0, 10.88, 0.0], [0.0, 0.0, 30.552]], "sites_fractional": [["Si", 0.9665, 0.9756, 0.4428], ["Si", 0.2703, 0.2809, 0.4504], ["Si", 0.998, 0.4701, 0.4458], ["Si", 0.2704, 0.7778, 0.4525], ["Si", 0.4898, 0.9738, 0.4476], ["Si", 0.7866, 0.2693, 0.4518], ["Si", 0.4708, 0.4884, 0.4441], ["Si", 0.769, 0.7659, 0.4436], ["Si", 0.1304, 0.3681, 0.3989], ["Si", 0.3784, 0.1274, 0.4075], ["Si", 0.1253, 0.8751, 0.4043], ["Si", 0.3623, 0.629, 0.4019], ["Si", 0.631, 0.3764, 0.4069], ["Si", 0.8668, 0.1238, 0.4003], ["Si", 0.6247, 0.8708, 0.3995], ["Si", 0.8798, 0.6162, 0.4032], ["Si", 0.9991, 0.2455, 0.3563], ["Si", 0.2506, 0.0043, 0.3594], ["Si", 0.0027, 0.747, 0.3582], ["Si", 0.2469, 0.5013, 0.3556], ["Si", 0.5043, 0.2497, 0.36], ["Si", 0.7449, 0.9999, 0.3554], ["Si", 0.4967, 0.7458, 0.3566], ["Si", 0.7488, 0.4997, 0.3578], ["Si", 0.125, 0.125, 0.3116], ["Si", 0.375, 0.375, 0.3116], ["Si", 0.125, 0.625, 0.3116], ["Si", 0.375, 0.875, 0.3116], ["Si", 0.625, 0.125, 0.3116], ["Si", 0.875, 0.375, 0.3116], ["Si", 0.625, 0.625, 0.3116], ["Si", 0.875, 0.875, 0.3116], ["Si", 0.0, 0.0, 0.2671], ["Si", 0.25, 0.25, 0.2671], ["Si", 0.0, 0.5, 0.2671], ["Si", 0.25, 0.75, 0.2671], ["Si", 0.5, 0.0, 0.2671], ["Si", 0.75, 0.25, 0.2671], ["Si", 0.5, 0.5, 0.2671], ["Si", 0.75, 0.75, 0.2671], ["Si", 0.125, 0.375, 0.2226], ["Si", 0.375, 0.125, 0.2226], ["Si", 0.125, 0.875, 0.2226], ["Si", 0.375, 0.625, 0.2226], ["Si", 0.625, 0.375, 0.2226], ["Si", 0.875, 0.125, 0.2226], ["Si", 0.625, 0.875, 0.2226], ["Si", 0.875, 0.625, 0.2226], ["Si", 0.0, 0.25, 0.178], ["Si", 0.25, 0.0, 0.178], ["Si", 0.0, 0.75, 0.178], ["Si", 0.25, 0.5, 0.178], ["Si", 0.5, 0.25, 0.178], ["Si", 0.75, 0.0, 0.178], ["Si", 0.5, 0.75, 0.178], ["Si", 0.75, 0.5, 0.178], ["Si", 0.125, 0.125, 0.1335], ["Si", 0.375, 0.375, 0.1335], ["Si", 0.125, 0.625, 0.1335], ["Si", 0.375, 0.875, 0.1335], ["Si", 0.625, 0.125, 0.1335], ["Si", 0.875, 0.375, 0.1335], ["Si", 0.625, 0.625, 0.1335], ["Si", 0.875, 0.875, 0.1335], ["Si", 0.0011, 0.0021, 0.0873], ["Si", 0.2487, 0.2476, 0.089], ["Si", 0.0076, 0.4954, 0.0899], ["Si", 0.2517, 0.7485, 0.0873], ["Si", 0.5011, 0.0003, 0.0895], ["Si", 0.7503, 0.2484, 0.0877], ["Si", 0.5023, 0.5029, 0.0881], ["Si", 0.7456, 0.7511, 0.0907], ["Si", 0.1288, 0.3708, 0.0425], ["Si", 0.3742, 0.1222, 0.0458], ["Si", 0.1321, 0.8803, 0.0432], ["Si", 0.3824, 0.6279, 0.0413], ["Si", 0.6289, 0.379, 0.0436], ["Si", 0.8726, 0.1236, 0.0408], ["Si", 0.623, 0.8746, 0.0449], ["Si", 0.8801, 0.6278, 0.0516], ["Si", 0.9822, 0.266, 0.9975], ["Si", 0.2772, 0.9827, 0.9969], ["Si", 0.9778, 0.7716, 0.007], ["Si", 0.2801, 0.4756, 0.0006], ["Si", 0.4819, 0.265, 0.0038], ["Si", 0.7634, 0.9737, 0.9983], ["Si", 0.4884, 0.7746, 0.9959], ["Si", 0.7867, 0.4865, 0.0053], ["Hf", 0.1592, 0.4795, 0.8976], ["O", 0.9887, 0.1651, 0.6647], ["Hf", 0.5916, 0.1958, 0.7077], ["O", 0.5739, 0.7316, 0.9526], ["Hf", 0.7545, 0.6959, 0.8295], ["O", 0.6262, 0.119, 0.7711], ["O", 0.2292, 0.5224, 0.9538], ["O", 0.5784, 0.2062, 0.577], ["N", 0.8303, 0.803, 0.8915], ["O", 0.9114, 0.2558, 0.5681], ["O", 0.7471, 0.3399, 0.8186], ["Hf", 0.151, 0.9874, 0.8121], ["O", 0.7724, 0.7047, 0.575], ["Hf", 0.4608, 0.8375, 0.6906], ["N", 0.4298, 0.2486, 0.7501], ["O", 0.0849, 0.5447, 0.4795], ["O", 0.6001, 0.7541, 0.7227], ["O", 0.0411, 0.0042, 0.8696], ["Hf", 0.6725, 0.0754, 0.5377], ["O", 0.9264, 0.7692, 0.8026], ["O", 0.8262, 0.8894, 0.637], ["Hf", 0.6308, 0.155, 0.9087], ["O", 0.7219, 0.2422, 0.6592], ["N", 0.9669, 0.5188, 0.5577], ["Hf", 0.917, 0.6412, 0.913], ["N", 0.4945, 0.7536, 0.6347], ["B", 0.936, 0.8665, 0.7714], ["O", 0.3822, 0.3695, 0.9889], ["O", 0.4146, 0.708, 0.7888], ["O", 0.4919, 0.4947, 0.6063], ["N", 0.1793, 0.1582, 0.7837], ["O", 0.2213, 0.8047, 0.8049], ["O", 0.6928, 0.3364, 0.9093], ["N", 0.2334, 0.5182, 0.8337], ["O", 0.6996, 0.9954, 0.9484], ["O", 0.3156, 0.061, 0.6058], ["N", 0.4748, 0.2692, 0.659], ["O", 0.0081, 0.057, 0.4852], ["O", 0.3747, 0.3846, 0.464], ["Hf", 0.0453, 0.188, 0.5243], ["O", 0.7505, 0.6561, 0.6563], ["N", 0.2237, 0.1829, 0.6926], ["O", 0.1702, 0.306, 0.5953], ["O", 0.7616, 0.5611, 0.9586], ["Hf", 0.6388, 0.5241, 0.9094], ["O", 0.0281, 0.6746, 0.6608], ["N", 0.4866, 0.0271, 0.689], ["O", 0.7955, 0.1245, 0.877], ["O", 0.4501, 0.5234, 0.7011], ["Hf", 0.8324, 0.4183, 0.7656], ["O", 0.0646, 0.6508, 0.8741], ["O", 0.2677, 0.0329, 0.8623], ["O", 0.7354, 0.2191, 0.4999], ["Hf", 0.4801, 0.0888, 0.6228], ["O", 0.9925, 0.4804, 0.8028], ["N", 0.3937, 0.9373, 0.7818], ["N", 0.9589, 0.9886, 0.7864], ["O", 0.2908, 0.7644, 0.6866], ["Hf", 0.1322, 0.3352, 0.808], ["O", 0.9523, 0.2823, 0.7491], ["O", 0.5006, 0.4783, 0.805], ["O", 0.0139, 0.691, 0.9647], ["O", 0.5966, 0.9708, 0.591], ["Hf", 0.1163, 0.6264, 0.5368], ["Hf", 0.6499, 0.8417, 0.9053], ["B", 0.3439, 0.8174, 0.7913], ["B", 0.2007, 0.4192, 0.5885], ["O", 0.897, 0.5395, 0.721], ["O", 0.3451, 0.7543, 0.8835], ["O", 0.6957, 0.5064, 0.5154], ["Hf", 0.402, 0.6031, 0.8515], ["O", 0.1141, 0.6633, 0.7416], ["N", 0.2272, 0.0396, 0.9481], ["Hf", 0.0802, 0.5172, 0.6998], ["Hf", 0.3768, 0.5982, 0.6357], ["O", 0.219, 0.7423, 0.5005], ["O", 0.1971, 0.2457, 0.4958], ["O", 0.9752, 0.4403, 0.65], ["O", 0.5435, 0.1817, 0.8493], ["O", 0.535, 0.1972, 0.9606], ["O", 0.3815, 0.877, 0.4615], ["N", 0.3849, 0.8788, 0.9762], ["Hf", 0.3291, 0.0879, 0.7387], ["Hf", 0.9016, 0.6131, 0.6099], ["O", 0.8685, 0.8705, 0.4608], ["N", 0.9125, 0.3548, 0.4739], ["Hf", 0.7937, 0.6939, 0.7161], ["Hf", 0.8567, 0.3489, 0.8728], ["Hf", 0.5955, 0.3531, 0.6156], ["O", 0.0194, 0.7537, 0.5758], ["O", 0.8259, 0.9913, 0.5526], ["Hf", 0.8366, 0.4114, 0.536], ["O", 0.0916, 0.9428, 0.6459], ["N", 0.2363, 0.5354, 0.581], ["Hf", 0.3453, 0.9223, 0.9092], ["O", 0.1591, 0.9624, 0.7354], ["O", 0.0673, 0.0702, 0.5741], ["Hf", 0.3316, 0.3503, 0.7014], ["O", 0.8786, 0.3745, 0.991], ["O", 0.6973, 0.7093, 0.4862], ["N", 0.7909, 0.5433, 0.8693], ["N", 0.6888, 0.8902, 0.8298], ["Hf", 0.8872, 0.2918, 0.6328], ["O", 0.9827, 0.4498, 0.91], ["O", 0.0227, 0.2152, 0.9494], ["O", 0.5199, 0.9792, 0.8898], ["Hf", 0.6761, 0.8024, 0.6133], ["Hf", 0.1346, 0.1403, 0.9036], ["Hf", 0.1018, 0.6354, 0.8085], ["Hf", 0.9531, 0.919, 0.5921], ["Hf", 0.8646, 0.9717, 0.85], ["O", 0.8723, 0.8716, 0.9911], ["Hf", 0.1599, 0.1175, 0.631], ["O", 0.5651, 0.0122, 0.4919], ["O", 0.5932, 0.6814, 0.8676], ["O", 0.4619, 0.4932, 0.8975], ["Hf", 0.5668, 0.3026, 0.7981], ["Hf", 0.551, 0.0081, 0.8157], ["O", 0.2404, 0.4884, 0.6666], ["B", 0.6387, 0.6, 0.4953], ["O", 0.7651, 0.425, 0.6025], ["O", 0.923, 0.8322, 0.7278], ["O", 0.9967, 0.2603, 0.8452], ["O", 0.5187, 0.5828, 0.4826], ["Hf", 0.5346, 0.593, 0.7531], ["O", 0.1821, 0.4042, 0.7437], ["O", 0.6637, 0.3529, 0.7406], ["N", 0.7197, 0.6002, 0.7717], ["Hf", 0.0497, 0.1357, 0.7309], ["O", 0.2026, 0.3055, 0.8786], ["Hf", 0.1156, 0.8135, 0.6942]]}, "structure_after_r2scan": {"lattice_angstrom": [[10.88, 0.0, 0.0], [0.0, 10.88, 0.0], [0.0, 0.0, 30.552]], "sites_fractional": [["Si", 0.9683, 0.9728, 0.4394], ["Si", 0.2717, 0.2784, 0.4473], ["Si", 0.0067, 0.4674, 0.445], ["Si", 0.272, 0.7809, 0.4482], ["Si", 0.4936, 0.9727, 0.4448], ["Si", 0.789, 0.2725, 0.4502], ["Si", 0.4719, 0.4856, 0.4438], ["Si", 0.7685, 0.7675, 0.4405], ["Si", 0.1336, 0.3676, 0.3967], ["Si", 0.3805, 0.1257, 0.4063], ["Si", 0.1271, 0.8752, 0.4013], ["Si", 0.3652, 0.6276, 0.4015], ["Si", 0.6336, 0.3785, 0.4062], ["Si", 0.8672, 0.1241, 0.3996], ["Si", 0.6273, 0.8718, 0.3967], ["Si", 0.8823, 0.6136, 0.4042], ["Si", 0.999, 0.2456, 0.3555], ["Si", 0.2522, 0.0052, 0.3579], ["Si", 0.0018, 0.7454, 0.3576], ["Si", 0.2494, 0.5026, 0.3545], ["Si", 0.5054, 0.2508, 0.3594], ["Si", 0.7466, 0.0015, 0.3539], ["Si", 0.4969, 0.7454, 0.3557], ["Si", 0.7508, 0.501, 0.3574], ["Si", 0.125, 0.125, 0.3116], ["Si", 0.375, 0.375, 0.3116], ["Si", 0.125, 0.625, 0.3116], ["Si", 0.375, 0.875, 0.3116], ["Si", 0.625, 0.125, 0.3116], ["Si", 0.875, 0.375, 0.3116], ["Si", 0.625, 0.625, 0.3116], ["Si", 0.875, 0.875, 0.3116], ["Si", 0.0, 0.0, 0.2671], ["Si", 0.25, 0.25, 0.2671], ["Si", 0.0, 0.5, 0.2671], ["Si", 0.25, 0.75, 0.2671], ["Si", 0.5, 0.0, 0.2671], ["Si", 0.75, 0.25, 0.2671], ["Si", 0.5, 0.5, 0.2671], ["Si", 0.75, 0.75, 0.2671], ["Si", 0.125, 0.375, 0.2226], ["Si", 0.375, 0.125, 0.2226], ["Si", 0.125, 0.875, 0.2226], ["Si", 0.375, 0.625, 0.2226], ["Si", 0.625, 0.375, 0.2226], ["Si", 0.875, 0.125, 0.2226], ["Si", 0.625, 0.875, 0.2226], ["Si", 0.875, 0.625, 0.2226], ["Si", 0.0, 0.25, 0.178], ["Si", 0.25, 0.0, 0.178], ["Si", 0.0, 0.75, 0.178], ["Si", 0.25, 0.5, 0.178], ["Si", 0.5, 0.25, 0.178], ["Si", 0.75, 0.0, 0.178], ["Si", 0.5, 0.75, 0.178], ["Si", 0.75, 0.5, 0.178], ["Si", 0.125, 0.125, 0.1335], ["Si", 0.375, 0.375, 0.1335], ["Si", 0.125, 0.625, 0.1335], ["Si", 0.375, 0.875, 0.1335], ["Si", 0.625, 0.125, 0.1335], ["Si", 0.875, 0.375, 0.1335], ["Si", 0.625, 0.625, 0.1335], ["Si", 0.875, 0.875, 0.1335], ["Si", 0.0002, 0.002, 0.0872], ["Si", 0.2472, 0.2484, 0.0893], ["Si", 0.0054, 0.4975, 0.0902], ["Si", 0.2505, 0.749, 0.0873], ["Si", 0.5015, 0.9996, 0.0893], ["Si", 0.7489, 0.2493, 0.0875], ["Si", 0.5007, 0.5034, 0.0881], ["Si", 0.7448, 0.7518, 0.0903], ["Si", 0.1251, 0.3725, 0.0432], ["Si", 0.3725, 0.1214, 0.0463], ["Si", 0.1305, 0.8795, 0.0424], ["Si", 0.3789, 0.6267, 0.0408], ["Si", 0.6255, 0.3797, 0.0431], ["Si", 0.8705, 0.1238, 0.0405], ["Si", 0.6208, 0.8727, 0.0432], ["Si", 0.8782, 0.6282, 0.0508], ["Si", 0.9784, 0.2701, 0.9987], ["Si", 0.2789, 0.9812, 0.9974], ["Si", 0.9755, 0.7717, 0.006], ["Si", 0.2743, 0.4749, 0.0007], ["Si", 0.4756, 0.2665, 0.0046], ["Si", 0.7622, 0.9737, 0.9975], ["Si", 0.4844, 0.7708, 0.9949], ["Si", 0.7828, 0.4875, 0.005], ["Hf", 0.1476, 0.4943, 0.8976], ["O", 0.0061, 0.1989, 0.6576], ["Hf", 0.5932, 0.2144, 0.7053], ["O", 0.5656, 0.7217, 0.95], ["Hf", 0.7406, 0.6984, 0.8297], ["O", 0.6053, 0.1324, 0.7704], ["O", 0.2215, 0.5233, 0.9539], ["O", 0.5738, 0.2113, 0.5734], ["N", 0.819, 0.8062, 0.8912], ["O", 0.9276, 0.2786, 0.5666], ["O", 0.7357, 0.3518, 0.8184], ["Hf", 0.1339, 0.0099, 0.8107], ["O", 0.7534, 0.7046, 0.5735], ["Hf", 0.4593, 0.8597, 0.6948], ["N", 0.4225, 0.273, 0.7461], ["O", 0.0946, 0.5347, 0.4806], ["O", 0.5981, 0.7685, 0.7252], ["O", 0.031, 0.0377, 0.8729], ["Hf", 0.672, 0.083, 0.5348], ["O", 0.904, 0.7475, 0.7942], ["O", 0.8366, 0.8896, 0.6288], ["Hf", 0.6184, 0.1683, 0.9085], ["O", 0.721, 0.2597, 0.6559], ["N", 0.964, 0.5454, 0.5563], ["Hf", 0.9046, 0.6453, 0.9137], ["N", 0.4874, 0.772, 0.638], ["B", 0.9219, 0.8642, 0.7737], ["O", 0.3756, 0.3689, 0.9873], ["O", 0.3995, 0.7193, 0.7861], ["O", 0.4975, 0.5092, 0.6023], ["N", 0.1815, 0.1811, 0.7837], ["O", 0.2088, 0.8262, 0.8012], ["O", 0.6706, 0.3497, 0.9101], ["N", 0.2214, 0.5279, 0.831], ["O", 0.6971, 0.9974, 0.947], ["O", 0.3239, 0.0639, 0.6023], ["N", 0.4763, 0.2816, 0.6558], ["O", 0.0159, 0.0497, 0.4818], ["O", 0.3758, 0.3807, 0.4622], ["Hf", 0.0349, 0.1951, 0.516], ["O", 0.7528, 0.6779, 0.6582], ["N", 0.2411, 0.19, 0.6873], ["O", 0.197, 0.3246, 0.599], ["O", 0.7574, 0.5642, 0.9586], ["Hf", 0.6218, 0.5389, 0.9111], ["O", 0.0311, 0.7019, 0.6592], ["N", 0.4961, 0.0438, 0.6876], ["O", 0.7902, 0.1514, 0.8809], ["O", 0.4559, 0.539, 0.6962], ["Hf", 0.828, 0.426, 0.7649], ["O", 0.0492, 0.6569, 0.8722], ["O", 0.2579, 0.0375, 0.8618], ["O", 0.7343, 0.226, 0.4981], ["Hf", 0.4859, 0.0927, 0.6209], ["O", 0.9933, 0.4948, 0.7955], ["N", 0.3905, 0.9481, 0.7786], ["N", 0.9481, 0.9665, 0.7996], ["O", 0.2813, 0.8221, 0.6957], ["Hf", 0.1273, 0.3522, 0.8098], ["O", 0.9127, 0.2837, 0.7388], ["O", 0.4855, 0.4892, 0.8026], ["O", 0.0124, 0.6943, 0.9626], ["O", 0.6046, 0.9778, 0.5893], ["Hf", 0.1202, 0.6355, 0.5344], ["Hf", 0.6368, 0.8505, 0.9057], ["B", 0.3321, 0.8318, 0.788], ["B", 0.2154, 0.4381, 0.5891], ["O", 0.8896, 0.5502, 0.7195], ["O", 0.3264, 0.7573, 0.8813], ["O", 0.7166, 0.514, 0.5008], ["Hf", 0.391, 0.6112, 0.8487], ["O", 0.1095, 0.6783, 0.7395], ["N", 0.2276, 0.0415, 0.949], ["Hf", 0.0733, 0.5421, 0.6958], ["Hf", 0.3867, 0.6107, 0.6339], ["O", 0.2126, 0.7509, 0.4955], ["O", 0.1926, 0.2465, 0.4919], ["O", 0.9662, 0.4726, 0.6449], ["O", 0.5324, 0.193, 0.8491], ["O", 0.5248, 0.1954, 0.9611], ["O", 0.3864, 0.875, 0.4586], ["N", 0.3835, 0.8769, 0.9744], ["Hf", 0.3301, 0.1081, 0.7398], ["Hf", 0.9051, 0.6472, 0.6075], ["O", 0.8694, 0.8695, 0.4582], ["N", 0.9219, 0.3491, 0.4727], ["Hf", 0.7903, 0.7047, 0.7198], ["Hf", 0.8402, 0.3525, 0.8744], ["Hf", 0.5929, 0.36, 0.6105], ["O", 0.021, 0.7736, 0.5708], ["O", 0.8356, 0.0198, 0.5491], ["Hf", 0.8441, 0.4292, 0.5336], ["O", 0.0907, 0.9642, 0.642], ["N", 0.2425, 0.5555, 0.5802], ["Hf", 0.3332, 0.9237, 0.908], ["O", 0.1271, 0.0049, 0.7351], ["O", 0.0774, 0.0901, 0.5687], ["Hf", 0.3326, 0.3594, 0.6942], ["O", 0.8734, 0.3758, 0.9889], ["O", 0.6806, 0.7206, 0.4808], ["N", 0.775, 0.55, 0.8696], ["N", 0.6815, 0.9102, 0.8333], ["Hf", 0.8872, 0.3165, 0.6295], ["O", 0.9725, 0.4552, 0.9085], ["O", 0.0245, 0.2229, 0.9506], ["O", 0.5057, 0.9841, 0.8891], ["Hf", 0.6726, 0.8083, 0.6138], ["Hf", 0.1397, 0.1501, 0.9069], ["Hf", 0.0911, 0.6506, 0.8063], ["Hf", 0.9638, 0.9408, 0.5871], ["Hf", 0.8571, 0.9814, 0.8584], ["O", 0.871, 0.8719, 0.9882], ["Hf", 0.1701, 0.1346, 0.6243], ["O", 0.569, 0.0139, 0.4888], ["O", 0.5788, 0.6937, 0.8659], ["O", 0.4489, 0.5015, 0.8948], ["Hf", 0.5596, 0.3157, 0.7976], ["Hf", 0.541, 0.0191, 0.8166], ["O", 0.2425, 0.5144, 0.668], ["B", 0.6387, 0.6043, 0.4899], ["O", 0.7589, 0.4287, 0.5948], ["O", 0.9125, 0.8544, 0.7282], ["O", 0.9775, 0.288, 0.8375], ["O", 0.5164, 0.5748, 0.4844], ["Hf", 0.5255, 0.6041, 0.7515], ["O", 0.1439, 0.3835, 0.7328], ["O", 0.6542, 0.3665, 0.7402], ["N", 0.7062, 0.6036, 0.7719], ["Hf", 0.0692, 0.1968, 0.7228], ["O", 0.1877, 0.3194, 0.8775], ["Hf", 0.102, 0.8485, 0.6949]]}, "definitions": "The barrier for holes is the channel's valence edge less the insulator's, and that for electrons is the insulator's conduction edge less the channel's. By our own rule, the glass's valence edge passes over one filled level for every 20 anions, which in oxides usually puts it 0.2 to 0.7 eV under the highest, and with nitrogen can put it further. Its conduction edge passes over up to as many empty levels that are spread over fewer than ten atoms.", "run_times": ["r²SCAN and HSE06 on the channel's crystal in our DFT code (8 atoms): 26 s on 16 vCPUs (Intel Xeon).", "melt, quench and vibrations of the glass with PET-MAD, 6 runs (108 atoms): 950 to 2,471 s each on 4 vCPUs (AMD EPYC, Intel Xeon).", "r²SCAN relaxation of the glass in our DFT code, 6 runs (108 atoms): 266 to 826 s each on 16 vCPUs (AMD EPYC, Intel Xeon).", "levels of the glass in our DFT code, once with HSE06 and twice with dielectric-dependent PBE0, 6 runs (108 atoms): 494 to 884 s each on 16 vCPUs (AMD EPYC, Intel Xeon).", "melt and quench of the insulator on the channel with PET-MAD, 10 runs (219 atoms): 576 to 1,188 s each on 16 vCPUs (AMD EPYC, Intel Xeon).", "r²SCAN relaxation of the stack in our DFT code, 10 runs (219 atoms): 165 to 407 s each on 16 vCPUs (AMD EPYC, Intel Xeon)."]}